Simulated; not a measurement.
{"formula": "Y2HfO5", "space_group": "Pnma", "property": "band gap", "method": {"name": "HSE06, without phonons or spin–orbit coupling, but for the values that name the coupling", "program": "dft"}, "notes": ["The change that spin–orbit coupling makes to the gap is from HSE06 made self-consistent with it."], "caution": "The crystal's structure or ground state is in some doubt; see the notes after the results.", "values": {"band_gap_eV": 5.29, "gap_type": "direct", "valence_top_at": "Γ", "conduction_bottom_at": "Γ", "least_direct_gap_eV": 5.29, "band_gap_with_spin_orbit_eV": 5.3, "least_direct_gap_with_spin_orbit_eV": 5.3}, "structure": {"cell": {"a": 7.484, "b": 3.73, "c": 15.696}, "sites": [["Y", "4c", 0.0967, 0.25, 0.0887], ["Y", "4c", 0.1374, 0.25, 0.7406], ["Hf", "4c", 0.1266, 0.25, 0.4285], ["O", "4c", 0.3033, 0.25, 0.3309], ["O", "4c", 0.3591, 0.25, 0.5041], ["O", "4c", 0.4077, 0.25, 0.1545], ["O", "4c", 0.3986, 0.25, 0.6795], ["O", "4c", 0.4051, 0.25, 0.9688]], "relaxed_in": "r²SCAN", "starting_structure": "a calculated one from the Materials Project"}, "ground_state": {"method": "r²SCAN", "program": "dft", "energy_above_hull_meV_per_atom": 33, "band_gap_eV": 4.29, "band_gap_with_spin_orbit_eV": 4.3, "magnetic_order": "none"}, "notes_on_the_results": {"notes": ["The remaining notes are on the crystal's structure and ground state.", "Learned potentials relaxed some other structures of this formula and put them higher, and DFT didn't calculate them, so one may still be lower."], "on_the_method": {"known_error": "In our tests on crystals other than halides to which it gave 4 to 6 eV, HSE06 missed 14 measured band gaps by 0.4 eV on average, nearly always too narrow, and 28 edges of absorption by as much, either way."}}, "run_times": {"this_property": ["HSE06 single point with band energies (32 atoms, 18 k-points, bands at 6 k-points): 42 s on 16 vCPUs (AMD EPYC).", "HSE06 single point (32 atoms, 18 k-points): 32 s on 16 vCPUs (AMD EPYC).", "HSE06+SOC single point (32 atoms, 18 k-points): 2.5 min on 32 vCPUs (AMD EPYC).", "Together these used 1.7 vCPU-hours."]}}